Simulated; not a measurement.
{"formula": "CsCuZnSe2", "space_group": "Cmme", "property": "orbital make-up of the electronic states", "method": {"name": "r²SCAN+rVV10, with Löwdin's projections of the states", "program": "our DFT code", "known_error": "In our tests on 61 crystals, our DFT code and VASP agreed within 0.05 eV on a centre and 1 point on a share nine times in ten, but another choice of orbitals often changes a share by 10 to 60% of itself, and typically moves a centre by 0.1 eV, or by 0.3 for an early metal's d and 0.7 for a metal's p."}, "notes": ["Our DFT code projects the states on free atoms' orbitals, made orthogonal by Löwdin's method, and our own script averages over energy, so counts and shares are approximate.", "A shell's centre is the mean energy of the middle 80% of its filled states, over all its element's atoms, and its marks are the means around their 10% and 90% points. Its count includes its share of the bonds, so a formally empty shell has one too.", "In our tests against measurement (in arXiv:1505.05245 and arXiv:2007.11150), r²SCAN put the d states of Zn and Cd 1.6 to 3.2 eV too high.", "Energies are from the valence-band top, and states are counted down to −12 eV, or −17 for Cs 5p, Zn 3d and Se 4p. A shell may have gaps between its marks, so its centre is a mean and needn't be a level. Weight in a distant band can pull a mark far out, and the centre too.", "The shares of the highest filled and the lowest empty state are means over any states that are degenerate with them. Those within 0.3 eV can differ, since a flatter band nearby can outweigh that state.", "The empty d shell of Cs isn't projected on, so the other atoms' shares take in part of that weight.", "These states are calculated without spin–orbit coupling, which would split Cs 5p and Se 4p.", "The remaining notes are on the crystal's structure and ground state.", "r²SCAN+rVV10 puts Cu's and Ag's filled d levels too high, so such a compound's gap is typically 0.6 to 1.1 eV too narrow, and can close."], "caution": "Some of these results are doubtful; see the notes after them.", "values": {"filled_shells": {"Cs 5p": {"electrons_per_atom": 6.0, "centre_eV": -8.69, "lower_mark_eV": -8.9, "upper_mark_eV": -8.4}, "Cu 3d": {"electrons_per_atom": 9.8, "centre_eV": -1.42, "lower_mark_eV": -2.8, "upper_mark_eV": -0.6}, "Zn 3d": {"electrons_per_atom": 10.0, "centre_eV": -6.68, "lower_mark_eV": -6.8, "upper_mark_eV": -6.4}, "Se 4p": {"electrons_per_atom": 5.1, "centre_eV": -2.55, "lower_mark_eV": -4.9, "upper_mark_eV": -0.7}}, "shares_within_0.3_eV_of_the_valence_band_top_percent": {"Cu 3d": 58, "Se 4p": 29, "Zn 3d": 1, "the rest": 12}, "shares_within_0.3_eV_of_the_conduction_band_bottom_percent": {"Se 4p": 5, "the rest": 94}, "shares_of_the_highest_filled_state_percent": {"Cu 3d": 51, "Se 4p": 39, "Zn 3d": 1, "the rest": 9}, "shares_of_the_lowest_empty_state_percent": {"Se 4p": 2, "the rest": 98}}, "structure": {"cell": {"a": 6.154, "b": 14.004, "c": 6.201}, "sites": [["Cs", "4g", 0, 0.25, 0.2331], ["Cu", "4c", 0, 0, 0], ["Zn", "4b", 0.25, 0, 0.5], ["Se", "8m", 0, 0.1017, 0.7167]], "relaxed_in": "r²SCAN+rVV10", "starting_structure": "a calculated one from the Alexandria database"}, "ground_state": {"method": "r²SCAN+rVV10", "program": "our DFT code", "energy_above_hull_meV_per_atom": 37, "magnetic_order": "none"}, "notes_on_the_results": {"notes": ["The highest energy at which Cs 5p holds most of the states is −8.37 eV, and the next band begins 1.35 eV above that.", "The rest of the states lies in shells that aren't named, such as most elements' outer s, or in no orbital, as between the atoms. At the conduction-band bottom it is so large that the named shells are a poor description. Most metals' empty p shells aren't projected on, so their neighbours' counts and shares take in part of that weight."]}, "run_times": {"this_property": ["Our DFT code, r²SCAN+rVV10 single point with density of states (10 atoms, 100 k-points, 900-point k-mesh for the density of states): 27 s on 16 vCPUs (Intel Xeon)."]}}